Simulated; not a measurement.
{"formula": "Ba3Gd2P4S16", "space_group": "Pbcn", "property": "formation and cohesive energy", "units": {"formation energy": "eV per atom", "cohesive energy": "eV per atom"}, "notes": ["These energies are for 0 K, without zero-point motion, and without spin–orbit coupling unless their method names it.", "The starting structure is a measured one from the Crystallography Open Database, with 100 atoms in the primitive cell.", "Each ground state has the lowest of a few collinear magnetic orders, which needn't be the real crystal's.", "A method without structure_from relaxed the crystal itself. Its time sums all of its runs on this crystal, with any search of magnetic orders. A method with structure_from starts from that ground state, whose runs its time leaves out, and so does one with relaxed_again_from, which then relaxes the crystal by its own method. Runs on elements and free atoms, which many crystals share, are mostly left out too. Machines differ, so like runs' times can differ severalfold. K-points are counted before symmetry."], "calculated": {"the local density approximation": [{"method": "LDA", "program": "our DFT code", "notes": ["Its PAW files were made for PBE, and in tests two programs' LDA formation energies typically differed by 0.01 eV per atom, and by 0.02 in oxides."], "values": {"formation energy": -1.25}, "magnetic_order": "antiferromagnetic, undecided", "vCPU_hours": 19, "longest_run": "Our DFT code, LDA single point with band energies (100 atoms, 16 k-points, bands at 19 k-points, spin-polarised): 11 min on 16 vCPUs (Intel Xeon)", "notes_on_the_results": {"notes": ["Its formation energy is from bcc Ba (space group Im-3m), hcp Gd (space group P6_3/mmc, antiferromagnetic in LDA, unlike the real metal), black P (space group Cmce; measured enthalpies usually start from red P or else from white P, which lies higher) and orthorhombic S₈ (space group Fddd)."]}}], "GGAs": [{"method": "BLYP", "program": "our DFT code", "values": {"formation energy": -1.203}, "magnetic_order": "antiferromagnetic, undecided", "vCPU_hours": 23, "longest_run": "Our DFT code, BLYP single point (100 atoms, 18 k-points, spin-polarised): 14 min on 16 vCPUs (Intel Xeon)", "notes_on_the_results": {"notes": ["Its formation energy is from bcc Ba (space group Im-3m), hcp Gd (space group P6_3/mmc, antiferromagnetic in BLYP, unlike the real metal), black P (space group Cmce; measured enthalpies usually start from red P or else from white P, which lies higher) and orthorhombic S₈ (space group Fddd)."]}}, {"method": "PBE", "program": "VASP 6.6.1", "values": {"formation energy": -1.195}, "magnetic_order": "antiferromagnetic", "notes_on_the_results": {"notes": ["Its formation energy is from bcc Ba (space group Im-3m), hcp Gd (space group P6_3/mmc, antiferromagnetic in PBE, unlike the real metal), black P (space group Cmce; measured enthalpies usually start from red P or else from white P, which lies higher) and orthorhombic S₈ (space group Fddd)."]}}, {"method": "PBE", "program": "our DFT code", "values": {"formation energy": -1.198}, "magnetic_order": "antiferromagnetic, undecided", "vCPU_hours": 17, "longest_run": "Our DFT code, PBE single point with band energies (100 atoms, 18 k-points, bands at 20 k-points, spin-polarised): 6.6 min on 16 vCPUs (AMD EPYC)", "notes_on_the_results": {"notes": ["Its formation energy is from bcc Ba (space group Im-3m), hcp Gd (space group P6_3/mmc, antiferromagnetic in PBE, unlike the real metal), black P (space group Cmce; measured enthalpies usually start from red P or else from white P, which lies higher) and orthorhombic S₈ (space group Fddd)."]}}, {"method": "PBEsol", "program": "our DFT code", "values": {"formation energy": -1.226}, "magnetic_order": "antiferromagnetic, undecided", "vCPU_hours": 19, "longest_run": "Our DFT code, PBEsol single point with band energies (100 atoms, 18 k-points, bands at 20 k-points, spin-polarised): 13 min on 16 vCPUs (Intel Xeon)", "notes_on_the_results": {"notes": ["Its formation energy is from bcc Ba (space group Im-3m), hcp Gd (space group P6_3/mmc, antiferromagnetic in PBEsol, unlike the real metal), black P (space group Cmce; measured enthalpies usually start from red P or else from white P, which lies higher) and orthorhombic S₈ (space group Fddd)."]}}, {"method": "PBEsol", "program": "VASP 6.6.1", "values": {"formation energy": -1.223}, "magnetic_order": "antiferromagnetic", "notes_on_the_results": {"notes": ["Its formation energy is from bcc Ba (space group Im-3m), hcp Gd (space group P6_3/mmc, antiferromagnetic in PBEsol, unlike the real metal), black P (space group Cmce; measured enthalpies usually start from red P or else from white P, which lies higher) and orthorhombic S₈ (space group Fddd)."]}}, {"method": "revPBE", "program": "our DFT code", "values": {"formation energy": -1.143}, "magnetic_order": "antiferromagnetic, undecided", "vCPU_hours": 23, "longest_run": "Our DFT code, revPBE single point (100 atoms, 18 k-points, spin-polarised): 13 min on 16 vCPUs (Intel Xeon)"}, {"method": "RPBE", "program": "our DFT code", "values": {"formation energy": -1.14}, "magnetic_order": "antiferromagnetic, undecided", "vCPU_hours": 23, "longest_run": "Our DFT code, RPBE single point with band energies (100 atoms, 18 k-points, bands at 20 k-points, spin-polarised): 20 min on 16 vCPUs (Intel Xeon)"}], "GGAs with dispersion forces": [{"method": "BEEF-vdW", "program": "VASP 6.6.1", "values": {"formation energy": -1.241}, "magnetic_order": "antiferromagnetic, undecided", "notes_on_the_results": {"notes": ["Its formation energy is from bcc Ba (space group Im-3m), hcp Gd (space group P6_3/mmc, antiferromagnetic in BEEF-vdW, unlike the real metal), black P (space group Cmce; measured enthalpies usually start from red P or else from white P, which lies higher) and orthorhombic S₈ (space group Fddd)."]}}, {"method": "optB88-vdW", "program": "VASP 6.6.1", "values": {"formation energy": -1.281}, "magnetic_order": "antiferromagnetic", "notes_on_the_results": {"notes": ["Its formation energy is from bcc Ba (space group Im-3m), hcp Gd (space group P6_3/mmc, antiferromagnetic in optB88-vdW, unlike the real metal), black P (space group Cmce; measured enthalpies usually start from red P or else from white P, which lies higher) and orthorhombic S₈ (space group Fddd)."]}}, {"method": "PBE+D3", "program": "our DFT code", "values": {"formation energy": -1.254}, "magnetic_order": "antiferromagnetic, undecided", "vCPU_hours": 18, "longest_run": "Our DFT code, PBE+D3 single point (100 atoms, 18 k-points, spin-polarised): 9.2 min on 16 vCPUs (Intel Xeon)", "notes_on_the_results": {"notes": ["Its formation energy is from bcc Ba (space group Im-3m), hcp Gd (space group P6_3/mmc, antiferromagnetic in PBE+D3, unlike the real metal), black P (space group Cmce; measured enthalpies usually start from red P or else from white P, which lies higher) and orthorhombic S₈ (space group Fddd)."]}}, {"method": "rev-vdW-DF2", "program": "VASP 6.6.1", "values": {"formation energy": -1.255}, "magnetic_order": "antiferromagnetic", "notes_on_the_results": {"notes": ["Its formation energy is from bcc Ba (space group Im-3m), hcp Gd (space group P6_3/mmc, antiferromagnetic in rev-vdW-DF2, unlike the real metal), black P (space group Cmce; measured enthalpies usually start from red P or else from white P, which lies higher) and orthorhombic S₈ (space group Fddd)."]}}, {"method": "revPBE+D3", "program": "our DFT code", "values": {"formation energy": -1.271}, "magnetic_order": "antiferromagnetic, undecided", "vCPU_hours": 18, "longest_run": "Our DFT code, revPBE+D3 single point (100 atoms, 16 k-points, spin-polarised): 8.8 min on 16 vCPUs (Intel Xeon)", "notes_on_the_results": {"notes": ["Its formation energy is from bcc Ba (space group Im-3m), hcp Gd (space group P6_3/mmc, antiferromagnetic in revPBE+D3, unlike the real metal), black P (space group Cmce; measured enthalpies usually start from red P or else from white P, which lies higher) and orthorhombic S₈ (space group Fddd)."]}}, {"method": "rVV10", "program": "VASP 6.6.1", "values": {"formation energy": -1.241}, "magnetic_order": "antiferromagnetic", "notes_on_the_results": {"notes": ["Its formation energy is from bcc Ba (space group Im-3m), hcp Gd (space group P6_3/mmc, antiferromagnetic in rVV10, unlike the real metal), black P (space group Cmce; measured enthalpies usually start from red P or else from white P, which lies higher) and orthorhombic S₈ (space group Fddd)."]}}, {"method": "vdW-DF-cx", "program": "VASP 6.6.1", "values": {"formation energy": -1.256}, "magnetic_order": "antiferromagnetic", "notes_on_the_results": {"notes": ["Its formation energy is from bcc Ba (space group Im-3m), hcp Gd (space group P6_3/mmc, antiferromagnetic in vdW-DF-cx, unlike the real metal), black P (space group Cmce; measured enthalpies usually start from red P or else from white P, which lies higher) and orthorhombic S₈ (space group Fddd)."]}}, {"method": "vdW-DF2", "program": "VASP 6.6.1", "values": {"formation energy": -1.277}, "magnetic_order": "antiferromagnetic, undecided", "notes_on_the_results": {"notes": ["Its formation energy is from bcc Ba (space group Im-3m), hcp Gd (space group P6_3/mmc, antiferromagnetic in vdW-DF2, unlike the real metal), black P (space group Cmce; measured enthalpies usually start from red P or else from white P, which lies higher) and orthorhombic S₈ (space group Fddd)."]}}, {"method": "vdW-DF3-opt2", "program": "VASP 6.6.1", "values": {"formation energy": -1.257}, "magnetic_order": "antiferromagnetic", "notes_on_the_results": {"notes": ["Its formation energy is from bcc Ba (space group Im-3m), hcp Gd (space group P6_3/mmc, antiferromagnetic in vdW-DF3-opt2, unlike the real metal), black P (space group Cmce; measured enthalpies usually start from red P or else from white P, which lies higher) and orthorhombic S₈ (space group Fddd)."]}}], "meta-GGAs": [{"method": "r²SCAN", "program": "our DFT code", "values": {"formation energy": -1.379, "cohesive energy": 4.38}, "magnetic_order": "antiferromagnetic, undecided", "vCPU_hours": 26, "longest_run": "Our DFT code, r²SCAN single point with band energies (100 atoms, 18 k-points, bands at 21 k-points, spin-polarised): 19 min on 16 vCPUs (Intel Xeon)"}, {"method": "r²SCAN", "program": "VASP 6.6.1", "values": {"formation energy": -1.38, "cohesive energy": 4.36}, "magnetic_order": "antiferromagnetic, undecided"}, {"method": "r²SCAN+D3", "program": "our DFT code", "values": {"formation energy": -1.397}, "magnetic_order": "antiferromagnetic, undecided", "vCPU_hours": 25, "longest_run": "Our DFT code, r²SCAN+D3 single point with band energies (100 atoms, 18 k-points, bands at 28 k-points, spin-polarised): 16 min on 16 vCPUs (Intel Xeon)"}, {"method": "r²SCAN+D4", "program": "our DFT code", "values": {"formation energy": -1.392}, "magnetic_order": "antiferromagnetic, undecided", "vCPU_hours": 25, "longest_run": "Our DFT code, r²SCAN+D4 single point with band energies (100 atoms, 18 k-points, bands at 21 k-points, spin-polarised): 14 min on 16 vCPUs (Intel Xeon)"}, {"method": "r²SCAN+rVV10", "program": "our DFT code", "values": {"formation energy": -1.391, "cohesive energy": 4.54}, "magnetic_order": "antiferromagnetic, undecided", "vCPU_hours": 24, "longest_run": "Our DFT code, r²SCAN+rVV10 single point with band energies (100 atoms, 18 k-points, bands at 20 k-points, spin-polarised): 8.7 min on 16 vCPUs (Intel Xeon)"}], "hybrid functionals": [{"method": "B3LYP", "program": "our DFT code", "values": {"formation energy": -1.339}, "magnetic_order": "antiferromagnetic, undecided", "vCPU_hours": 90, "longest_run": "Our DFT code, B3LYP single point (100 atoms, 2 k-points, spin-polarised): 40 min on 32 vCPUs (Intel Xeon)"}, {"method": "HSE06", "program": "our DFT code", "values": {"formation energy": -1.323}, "magnetic_order": "antiferromagnetic, undecided", "vCPU_hours": 77, "longest_run": "Our DFT code, HSE06 single point (100 atoms, 2 k-points, spin-polarised): 51 min on 32 vCPUs (Intel Xeon)"}, {"method": "HSE06+D3", "program": "our DFT code", "values": {"formation energy": -1.394}, "magnetic_order": "antiferromagnetic, undecided", "vCPU_hours": 74, "longest_run": "Our DFT code, HSE06+D3 single point (100 atoms, 2 k-points, spin-polarised): 34 min on 32 vCPUs (Intel Xeon)"}, {"method": "HSEsol", "program": "our DFT code", "values": {"formation energy": -1.35}, "magnetic_order": "antiferromagnetic, undecided", "vCPU_hours": 739, "longest_run": "Our DFT code, HSEsol relaxation (100 atoms, 2 k-points, spin-polarised, 7 steps): 8.2 h on 32 vCPUs (Intel Xeon)"}, {"method": "PBE0", "program": "our DFT code", "values": {"formation energy": -1.337}, "magnetic_order": "antiferromagnetic, undecided", "vCPU_hours": 83, "longest_run": "Our DFT code, PBE0 single point (100 atoms, 2 k-points, spin-polarised): 62 min on 32 vCPUs (Intel Xeon)"}, {"method": "r²SCAN0", "program": "our DFT code", "values": {"formation energy": -1.447}, "magnetic_order": "antiferromagnetic, undecided", "vCPU_hours": 86, "longest_run": "Our DFT code, r²SCAN0 single point (100 atoms, 2 k-points, spin-polarised): 47 min on 32 vCPUs (Intel Xeon)", "notes_on_the_results": {"notes": ["Its formation energy is from bcc Ba (space group Im-3m), hcp Gd (space group P6_3/mmc, antiferromagnetic in the lowest state that our search found in r²SCAN0, unlike the real metal), black P (space group Cmce; measured enthalpies usually start from red P or else from white P, which lies higher) and orthorhombic S₈ (space group Fddd)."]}}, {"method": "r²SCANh", "program": "our DFT code", "values": {"formation energy": -1.407}, "magnetic_order": "antiferromagnetic, undecided", "vCPU_hours": 63, "longest_run": "Our DFT code, r²SCANh single point (100 atoms, 2 k-points, spin-polarised): 27 min on 32 vCPUs (Intel Xeon)"}]}, "without_a_value": [{"methods": ["AM05 in VASP", "optB86b-vdW in VASP", "r²SCAN in ABINIT"], "why": "It gave no result. It was stopped before it finished."}, {"methods": ["LAK in VASP"], "why": "It gave no result. VASP ran short of memory."}, {"methods": ["SCAN in VASP"], "why": "Our set-up doesn't run it."}, {"methods": ["revTPSS in VASP"], "why": "Our set-up doesn't run it."}, {"methods": ["MS2 in VASP"], "why": "Our set-up doesn't run it."}, {"methods": ["r²SCAN-L in VASP"], "why": "Our set-up doesn't run it."}, {"methods": ["OFR2 in VASP"], "why": "Our set-up doesn't run it."}], "notes_on_the_results": {"notes_on_several_methods": [{"methods": ["revPBE", "RPBE", "r²SCAN", "r²SCAN+D3", "r²SCAN+D4", "r²SCAN+rVV10", "B3LYP", "HSE06", "HSE06+D3", "HSEsol", "PBE0", "r²SCANh"], "note": "Its formation energy is from bcc Ba (space group Im-3m), ferromagnetic hcp Gd (space group P6_3/mmc), black P (space group Cmce; measured enthalpies usually start from red P or else from white P, which lies higher) and orthorhombic S₈ (space group Fddd)."}]}}